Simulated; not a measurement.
{"formula": "Ca2Ir2Al3", "space_group": "C2/m", "property": "Bader charges", "method": {"name": "r²SCAN, with Bader's analysis of the density", "program": "our DFT code", "known_error": "In our tests on over 100 crystals, our DFT code's and VASP's mean charges of an element differed by 0.01 e in the median, and by about 0.3 e at most, in perchlorates, where our DFT code's match a calculation with all the electrons."}, "notes": ["Sites are numbered by element in the order of the structure's list, and are given only where an element's atoms differ by 0.05 e or more.", "A Bader charge is not an oxidation state: in a salt it's usually smaller, and in an alloy it also counts how the atoms share the space.", "Our own script averages the atoms' charges, and gives any maximum of the density on a bond between two like atoms of a non-metal or metalloid to those atoms.", "Electrons between the atoms, as in an electride, count as an atom's unless the density has a maximum there.", "The values leave out spin–orbit coupling."], "structure": {"cell": {"a": 10.759, "b": 4.034, "c": 7.251, "beta": 117.67}, "sites": [["Ca", "4i", 0.3567, 0, 0.2265], ["Ir", "4i", 0.3729, 0, 0.7907], ["Al", "2a", 0, 0, 0], ["Al", "4i", 0.154, 0, 0.4369]], "relaxed_in": "r²SCAN", "starting_structure": "a calculated one from the Alexandria database"}, "values": {"mean_charges_e": {"Ca": 1.37, "Ir": -3.59, "Al": 1.48}, "charges_of_unlike_sites_e": {"Al1": 1.67, "Al2": 1.39}, "mean_basin_volumes_Å3": {"Ca": 14.3, "Ir": 38.0, "Al": 11.6}}, "ground_state": {"method": "r²SCAN", "program": "our DFT code", "energy_above_hull_meV_per_atom": 4, "magnetic_order": "none"}, "run_times": {"this_property": ["Our DFT code, r²SCAN single point with Bader charges (7 atoms, 672 k-points): 10 s on 16 vCPUs (AMD EPYC)."]}}